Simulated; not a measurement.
{"formula": "Sr3SbBO3", "space_group": "P6_3/mmc", "property": "orbital make-up of the electronic states", "method": {"name": "r²SCAN, with Löwdin's projections of the states", "program": "our DFT code", "known_error": "In our tests on 61 crystals, our DFT code and VASP agreed within 0.05 eV on a centre and 1 point on a share nine times in ten, but another choice of orbitals often changes a share by 10 to 60% of itself, and typically moves a centre by 0.1 eV, or by 0.3 for an early metal's d and 0.7 for a metal's p."}, "notes": ["Our DFT code projects the states on free atoms' orbitals, made orthogonal by Löwdin's method, and our own script averages over energy, so counts and shares are approximate.", "A shell's centre is the mean energy of the middle 80% of its filled states, over all its element's atoms, and its marks are the means around their 10% and 90% points. Its count includes its share of the bonds, so a formally empty shell has one too.", "What a shell has below the lowest energy that is counted, as in the 2s bands of N, O and F, is left out, so its count can be short.", "Energies are from the valence-band top, and states are counted down to −12 eV, or −17 for Sb 5s. A shell may have gaps between its marks, so its centre is a mean and needn't be a level. Weight in a distant band can pull a mark far out, and the centre too.", "The shares of the highest filled and the lowest empty state are means over any states that are degenerate with them. Those within 0.3 eV can differ, since a flatter band nearby can outweigh that state.", "The rest of the states lies in shells that aren't named, such as most elements' outer s, or in no orbital, as between the atoms. Most metals' empty p shells aren't projected on, so their neighbours' counts and shares take in part of that weight.", "The empty d shell of Sr is projected on for the shares, and not for the counts.", "The d shell of Sr is wide enough to take in part of the neighbours' states, so its weight in the filled states can be too high.", "These states are calculated without spin–orbit coupling, which would split Sb 5p.", "The remaining notes are on the crystal's structure and ground state.", "The gap in r²SCAN is typically 20 to 30% too narrow, by our tests.", "With spin–orbit coupling a gap in r²SCAN is usually too narrow, so it needn't be nearer the real one than the gap without."], "structure": {"cell": {"a": 5.344, "c": 13.673}, "sites": [["Sr", "2b", 0, 0, 0.25], ["Sr", "4f", "1/3", "2/3", 0.6112], ["Sb", "2a", 0, 0, 0], ["B", "2c", "1/3", "2/3", 0.25], ["O", "6h", 0.4829, 0.9658, 0.25]], "relaxed_in": "r²SCAN", "starting_structure": "a calculated one, made by putting other elements into a structure from the Materials Project or the Crystallography Open Database and relaxing it with the learned potential PET-OMat"}, "values": {"filled_shells": {"Sb 5s": {"electrons_per_atom": 1.8, "centre_eV": -7.42, "lower_mark_eV": -7.5, "upper_mark_eV": -7.2}, "Sb 5p": {"electrons_per_atom": 5.0, "centre_eV": -0.49, "lower_mark_eV": -1.0, "upper_mark_eV": -0.1}, "B 2p": {"electrons_per_atom": 1.0, "centre_eV": -5.67, "lower_mark_eV": -6.3, "upper_mark_eV": -5.4}, "O 2p": {"electrons_per_atom": 5.1, "centre_eV": -4.16, "lower_mark_eV": -6.7, "upper_mark_eV": -2.6}}, "shares_within_0.3_eV_of_the_valence_band_top_percent": {"Sb 5p": 73, "Sr 4d": 22, "O 2p": 2, "the rest": 3}, "shares_within_0.3_eV_of_the_conduction_band_bottom_percent": {"Sr 4d": 83, "O 2p": 4, "B 2p": 1, "Sb 5p": 1, "the rest": 12}, "shares_of_the_highest_filled_state_percent": {"Sb 5p": 70, "Sr 4d": 26, "O 2p": 2, "the rest": 1}, "shares_of_the_lowest_empty_state_percent": {"Sr 4d": 79, "O 2p": 3, "the rest": 18}}, "ground_state": {"method": "r²SCAN", "program": "our DFT code", "energy_above_hull_meV_per_atom": 0, "magnetic_order": "none"}, "run_times": {"this_property": ["Our DFT code, r²SCAN single point with density of states, 2 runs (16 atoms, 108 k-points, 576-point k-mesh for the density of states): 14 to 16 s each on 16 vCPUs (AMD EPYC).", "Of these, the runs added for the analysis of the shells (methods run: r²SCAN) used 4.3 vCPU-minutes.", "Of these, the runs added for the analysis of the band edges (methods run: r²SCAN) used 3.7 vCPU-minutes.", "A calculation may also rest on runs that weren't added for it."]}}